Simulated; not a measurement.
{"formula": "Li8Mn2Pa2O11", "space_group": "P1", "property": "band gap", "method": {"name": "HSE06, without phonons or spin–orbit coupling, but for the values that name the coupling", "program": "dft", "known_error": "In our tests on eight chalcogenides of divalent manganese, HSE06 missed the measured gap by 0.3 eV on average, and was about 1 eV too narrow in the one oxide."}, "notes": ["The least direct gap is taken within one spin.", "Excitations within a partly filled d shell can absorb light far below this gap.", "That is with the moments along c, and is only an estimate, since a magnet's band edges may be other states in the two methods.", "Coordinates of k are in the reciprocal axes of the conventional cell.", "The remaining notes are on the crystal's structure and ground state.", "Few compounds of Pa have been made, so a missing competing phase is likelier than usual.", "r²SCAN+U can choose the wrong magnetic order, or give one to a crystal that really has none."], "values": {"band_gap_eV": 2.75, "gap_type": "indirect", "valence_top_at": "zone-boundary point k = (0, 0.5, −0.5)", "conduction_bottom_at": "Γ", "least_direct_gap_eV": 2.95, "least_direct_gap_at": "Γ", "band_gap_with_spin_orbit_eV": 2.71, "sizes_of_the_largest_moments_within_atomic_spheres_μB": {"Mn": 4.18}}, "structure": {"cell": {"a": 5.168, "b": 5.59, "c": 9.254, "alpha": 94.81, "beta": 104.02, "gamma": 97.01}, "sites": [["Li", "1a", 0, 0, 0], ["Li", "1a", -0.0286, 0.4544, 0.5284], ["Li", "1a", 0.4223, 0.6643, 0.4683], ["Li", "1a", 0.4808, 0.8353, 0.046], ["Li", "1a", 0.4813, 0.2487, 0.9118], ["Li", "1a", 0.4943, 0.1492, 0.2744], ["Li", "1a", 0.4879, 0.6653, 0.7848], ["Li", "1a", 0.5166, 0.2915, 0.5939], ["Mn", "1a", -0.0171, 0.4914, 0.8334], ["Mn", "1a", 0.0092, 0.0309, 0.3265], ["Pa", "1a", 0.0055, 0.504, 0.1722], ["Pa", "1a", 0.9715, 0.974, 0.6577], ["O", "1a", 0.0892, 0.7693, 0.4668], ["O", "1a", 0.2059, 0.3531, 0.0284], ["O", "1a", 0.2227, 0.8511, 0.8544], ["O", "1a", 0.2232, 0.3369, 0.698], ["O", "1a", 0.2425, 0.8495, 0.1901], ["O", "1a", 0.2642, 0.3555, 0.3544], ["O", "1a", 0.7089, 0.6242, 0.6374], ["O", "1a", 0.7478, 0.1316, 0.467], ["O", "1a", 0.7337, 0.133, 0.7834], ["O", "1a", 0.7359, 0.6156, 0.9822], ["O", "1a", 0.7551, 0.1463, 0.1417]], "relaxed_in": "r²SCAN+U (U = 1.7 eV on Mn)", "starting_structure": "a calculated one from the Open Quantum Materials Database"}, "ground_state": {"method": "r²SCAN+U", "program": "dft", "energy_above_hull_meV_per_atom": 68, "band_gap_eV": 1.76, "band_gap_with_spin_orbit_eV": 1.72, "magnetic_order": "ferrimagnetic"}, "notes_on_the_results": {"notes": ["Both edges belong to the spin of the positive moments.", "The gap with spin–orbit coupling is HSE06's, less the 0.04 eV that the coupling takes from the gap in r²SCAN+U on this structure."]}, "run_times": {"this_property": ["HSE06 single point with band energies (23 atoms, 30 k-points, bands at 6 k-points, spin-polarised): 13 min on 16 vCPUs (Intel Xeon)."]}}